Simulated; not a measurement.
{"capacitor": "A film of wurtzite GaN (0001), 8 cation planes thick, at the polar bulk's lattice, between N-ended ZrN(111) electrodes", "model": "It's a periodic stack at 0 K, which starts as one domain with abrupt, coherent interfaces, though the search may move their outermost anions. One slab of the electrode joins the film's top to the next image's bottom, which shorts the capacitor. The cell's area is 8.8 Å², each plane has 1 of the film's cations, and the electrodes are strained onto it. Unless a change is named, the film starts stoichiometric, in whole bilayers. Polarisation is counted from the flat, layered form's, so it points to the metal-polar face.", "method": "Plane-wave PAW DFT in VASP 6.6.1 at 520 eV, with 16 irreducible k-points, Gaussian smearing of 0.15 eV and no spin. For each face the learned potential PET-MAD proposed structures, from a basin-hopping search of the registry and the outermost atoms' places, at one orientation of the electrode. Where it found several low ones, they were ranked by three DFT steps each, in a film of 6 cation planes whose middle was held as in the bulk. The whole stack's atoms and its third cell vector were then relaxed in r²SCAN+rVV10, with PET-MAD proposing the steps. Every other method is a single point on that structure. A barrier is the distance from the Fermi level to the film's band edge, extrapolated to its outermost cations along the straight line of the electrostatic potential at its middle's atoms, whose slope is the field. In a polar (001) fluorite that line is fitted with a tail from each face, which falls to 31% a plane, so its field is the one that the middle would have without the faces' distortions. r²SCAN+rVV10's edges are those of a crystal that repeats the film's middle, on a Γ-centred mesh and without spin–orbit coupling. Each other method's edges are those, moved by its difference from r²SCAN+rVV10 in the bulk. r²SCAN+rVV10, PBEsol, LDA and RPBE, whose gaps are too small, are each self-consistent in the whole stack. The values with HSE06's edges keep r²SCAN+rVV10's potential and Fermi level in the stack. The polarisation is the Berry phase of the crystal that repeats the middle, and the displacement field adds the electrons' response to the film's field, by PBEsol's optical permittivity. A layer's offset is null where it lacks a fifth or more of the bulk's anions. A contact is a pair within 1.2 times the sum of its covalent radii, and isn't a bond where anions lie between two metals.", "known_errors": "These ideal interfaces miss our marks against measured ones, which are rough, oxidised and full of defects. Our 52 barriers with HSE06's edges are a mean of 0.6 eV (28%) off, counting three that we couldn't calculate as wholly wrong, and their changes between electrodes 0.47 eV (94%), with 71% of signs right. In GaN the Fermi level always came out too near the valence band, by up to 1.2 eV. In our own tests, HSE06 in the whole stack differed from its edges alone by a mean of 0.15 eV, and by up to 0.7 (25%). An electrode twice as thick moved two stacks' barriers by up to 0.07 eV (3%), and Quantum ESPRESSO matched VASP's PBEsol barriers to a mean of 0.01 eV (under 1%). The barriers' changes on switching also miss our mark. Eight are a mean of 0.7 eV (130%) from measured ones, which is worse than guessing no change. SrRuO₃'s screening length on BaTiO₃ is 2.1 and 3.4 times two measured ones. An electrode twice as thick moved two stacks' changes by 0.05 eV (14 and 10%). Faces of nearly the same energy can have very different barriers, and the search can miss a lower one. Between HfO₂, Hf₀.₅Zr₀.₅O₂ and ZrO₂ on one electrode, beyond the usual shift between those films, 30% of the barriers differed by over 0.25 eV (14% of their mean), and the worst by 2.5 eV, which can reverse the change on switching. So such a difference may come from the face that was found, and not from the film or electrode.", "numerical_checks": "The relaxation took 5 DFT points, and left a largest force of 0.027 eV/Å. A single point with spin ended with no moment over 0.05 µB. A finer k-mesh moves PBEsol's barriers by up to 0.010 eV (0.5% of its gap), and the voltage across the film from 1.095 to 1.092 V (by 0%).", "doubts": ["Some of these results are doubtful; see the notes after them."], "the_film's_bulk": {"lattice": "stress-free", "atoms_in_its_cell": 4, "that_cell's_r²SCAN+rVV10_edges_A": [3.181, 3.181, 5.181], "angles_deg": [90.0, 90.0, 120.0], "gaps_eV": {"r²SCAN+rVV10": 2.32, "PBEsol": 1.91, "LDA": 1.96, "RPBE": 2.01, "TASK": 3.0, "HSE06": 3.25}, "the_polar_phase's_r²SCAN+rVV10_polarisation_across_the_film_uC_per_cm2": 133.9, "its_PBEsol_optical_permittivity": 5.9}, "the_electrodes": {"crystal": "rock-salt ZrN", "face": "N-ended ZrN(111)", "r²SCAN+rVV10_bulk_a_b_c_A": [4.577, 4.577, 4.577], "principal_strains_to_fit_the_film_percent": [-1.7, -1.7], "atomic_planes": 11, "atoms_in_its_first_plane": {"N": 1}}, "on_switching": {"about": "The downward state is the upward one inverted. Each polarity has its own lowest interfaces, so these include any change in their bonding or registry, which a real electrode may not follow. The effective screening length is ε₀ times the barrier's change over the displacement field's, and is negative where that bonding outweighs the imperfect screening.", "either_electrode": {"electron_barrier_with_the_polarisation_pointing_away_less_towards_it_eV": {"r²SCAN+rVV10": -1.16, "PBEsol": -1.09, "LDA": -1.11, "RPBE": -1.11, "the_methods_agree_in_sign": "yes", "PBEsol_on_a_finer_k-mesh": -1.09}, "r²SCAN+rVV10_effective_screening_length_A": -0.037}}, "polarised_upwards": {"outcome": "It stays polar, with 102% of the bulk's polarisation across its middle.", "between_the_outermost_cation_planes_A": 18.13, "barriers_at_the_bottom_and_top_eV": {"HSE06's edges on r²SCAN+rVV10's line-up": {"for_electrons": [-0.15, 1.02], "for_holes": [3.39, 2.23]}, "r²SCAN+rVV10": {"for_electrons": [-0.52, 0.64], "for_holes": [2.83, 1.67]}, "PBEsol": {"for_electrons": [-0.56, 0.54], "for_holes": [2.46, 1.37]}, "LDA": {"for_electrons": [-0.51, 0.6], "for_holes": [2.47, 1.36]}, "RPBE": {"for_electrons": [-0.55, 0.56], "for_holes": [2.56, 1.45]}, "PBEsol_on_a_finer_k-mesh": {"for_electrons": [-0.55, 0.55], "for_holes": [2.45, 1.36]}}, "upward_field_in_the_film_MV_per_cm": {"r²SCAN+rVV10": 6.4, "PBEsol": 6.0, "LDA": 6.1, "RPBE": 6.1}, "r²SCAN+rVV10_in_the_middle": {"upward_polarisation_of_its_structure_at_no_field_uC_per_cm2": 136.4, "upward_displacement_field_uC_per_cm2": 139.7, "strain_across_the_film_percent": -0.1}, "r²SCAN+rVV10_cation_planes_from_the_bottom": {"height_A": [0.0, 2.6, 5.19, 7.77, 10.36, 12.95, 15.54, 18.13], "cations'_offset_above_their_layer's_anions_A": [0.64, 0.66, 0.65, 0.65, 0.65, 0.65, 0.65, 0.65], "that_offset_in_the_bulk_A": [0.64, 0.64, 0.64, 0.64, 0.64, 0.64, 0.64, 0.64], "states_at_the_Fermi_level_per_eV_and_cation": [0.018, 0.004, 0.0011, 0.00031, 0.00013, 0.00024, 0.0023, 0.018], "cations'_mean_Bader_charge_e": [1.6, 1.6, 1.62, 1.62, 1.62, 1.62, 1.62, 1.63]}, "r²SCAN+rVV10_interfaces": {"bottom": {"outermost_cations_to_the_electrode's_first_plane_A": 2.14, "that_plane's_buckling_A": 0.0, "outermost_non-metals'_heights_beyond_those_cations_A": {"N": [0.64]}, "contacts_from_the_film_to_the_electrode": [{"pair": "N–N", "per_nm2": 11.4, "shortest_and_mean_A": [1.5, 1.5]}], "Bader_charge_of_the_electrode's_nearer_half_e_per_nm2": -1.11, "outermost_non-metals'_mean_Bader_charges_e": {"N": -1.09}, "search": "PET-MAD relaxed 192 structures, and DFT tried 2. In J/m² over the chosen one they had 0.00, 0.00 in r²SCAN+rVV10, roughly, and 0.00, 0.00 on PET-MAD."}, "top": {"outermost_cations_to_the_electrode's_first_plane_A": 1.93, "that_plane's_buckling_A": 0.0, "outermost_non-metals'_heights_beyond_those_cations_A": {"N": [-0.65]}, "contacts_from_the_film_to_the_electrode": [{"pair": "Ga–N", "per_nm2": 11.4, "shortest_and_mean_A": [1.93, 1.93]}, {"pair": "Ga–Zr", "per_nm2": 34.2, "shortest_and_mean_A": [3.51, 3.53]}], "Bader_charge_of_the_electrode's_nearer_half_e_per_nm2": -4.92, "outermost_non-metals'_mean_Bader_charges_e": {"N": -1.61}, "search": "Of 192 structures relaxed on PET-MAD, no other was distinct and low enough to try in DFT."}}, "r²SCAN+rVV10_structure": {"formula": "Ga8N14Zr5", "cell_A": [[3.181, 0.0, 0.0], [-1.591, 2.755, 0.0], [0.08, 0.012, 35.279]], "atoms_x_y_z_A": "N 1.58 0.92 -7.39; Zr 0.00 1.84 -6.01; N 3.17 0.01 -4.69; Zr 1.59 0.93 -3.37; N -0.01 1.85 -2.14; N 0.04 1.84 -0.64; Ga 0.04 0.01 0.00; N 0.02 0.01 1.94; Ga 1.61 0.92 2.60; N 1.61 0.92 4.53; Ga 0.02 0.00 5.19; N 0.02 0.00 7.12; Ga 1.61 0.92 7.77; N 1.61 0.92 9.71; Ga 0.02 0.00 10.36; N 0.02 0.01 12.30; Ga 1.61 0.92 12.95; N 1.62 0.92 14.89; Ga 0.03 0.01 15.54; N 0.03 0.01 17.48; Ga 1.62 0.93 18.13; N 1.63 0.92 20.06; Zr 0.06 1.84 21.14; N 0.05 0.01 22.52; Zr 1.64 0.92 23.89; N 0.06 1.85 25.22; Zr 0.07 0.01 26.55"}}, "notes_on_the_results": {"doubts": ["In this stack, in r²SCAN+rVV10 a band edge at a face is past the Fermi level, so carriers have spilled into the film. "]}, "run_times": ["r²SCAN+rVV10 relaxation of the film's bulk crystal in VASP (4 atoms): 376 s on 32 vCPUs (AMD EPYC).", "r²SCAN+rVV10, PBEsol, LDA, RPBE, TASK band edges of the film's bulk crystal in VASP (4 atoms): 32 s on 32 vCPUs (AMD EPYC).", "HSE06 band edges of the film's bulk crystal in VASP (4 atoms): 191 s on 32 vCPUs (AMD EPYC).", "r²SCAN+rVV10 Berry phases and PBEsol optical permittivity of the film's bulk crystal in VASP (4 atoms): 230 s on 32 vCPUs (AMD EPYC).", "r²SCAN+rVV10 relaxation of an electrode's bulk crystal in VASP (8 atoms): 993 s on 16 vCPUs (AMD EPYC).", "search for an interface's structure with the learned potential PET-MAD, 2 runs (19 atoms): 98 to 108 s each on 32 vCPUs (AMD EPYC, Intel Xeon).", "first relaxation of a capacitor with the learned potential PET-MAD, 3 runs (23 to 27 atoms): 10 to 19 s each on 8 vCPUs (AMD EPYC, Intel Xeon).", "r²SCAN+rVV10 relaxation of a capacitor in VASP, with steps from PET-MAD, 3 runs (23 to 27 atoms): 819 to 967 s each on 32 vCPUs (AMD EPYC, Intel Xeon).", "r²SCAN+rVV10 single point of a capacitor in VASP, with Bader charges by critic2 (27 atoms): 196 s on 32 vCPUs (AMD EPYC).", "PBEsol, LDA, RPBE single points of a capacitor in VASP (27 atoms): 284 s on 32 vCPUs (AMD EPYC).", "PBEsol single point of a capacitor in VASP (27 atoms): 205 s on 32 vCPUs (AMD EPYC).", "r²SCAN+rVV10 single point of a capacitor with spin in VASP (27 atoms): 584 s on 32 vCPUs (AMD EPYC).", "single points of a capacitor in VASP, with no result: 249 s on 32 vCPUs (AMD EPYC).", "r²SCAN+rVV10 band edges and Berry phase of a crystal that repeats the film's middle in VASP (4 atoms): 49 s on 32 vCPUs (AMD EPYC)."]}